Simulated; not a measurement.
{"formula": "Ti2W2Mn", "space_group": "I4/mmm", "property": "magnetocrystalline anisotropy and orbital moments", "method": {"name": "r²SCAN with spin–orbit coupling, in the projected form, by second variation, summed by tetrahedra", "program": "dft", "known_error": "On 20 ferromagnetic metals in our tests, given their measured structures and orders, it had the measured easy direction for 16 and the anisotropy constant within a factor of two for 10, but another order can reverse its sign. r²SCAN has no unique form for spins that can tilt. On 60 random magnets with small cells, in the DFT code but with smearing, older PAW data and coarser k-meshes, the spin–orbit part in its multicollinear form, which we trust less, differed from the projected form's by a median of 21%, and had the other sign for 6. In the projected form, second variation came within 10% of self-consistent runs for 56 of the 58 of those that had both."}, "notes": ["The anisotropy field is 2K/M, the magnetic hardness is √(K/μ₀M²), and the bound on the energy product is for a coercivity as large as that field.", "With so heavy an element, second variation can be a third off a self-consistent result.", "The anisotropy is for 0 K, and includes the dipolar energy. We haven't tested the orbital moments against measurements.", "The remaining notes are on the crystal's structure and ground state.", "r²SCAN can give a metal moments that are too large, or that the real one lacks, and can choose the wrong order."], "structure": {"cell": {"a": 3.15, "c": 15.643}, "sites": [["Ti", "4e", 0, 0, 0.4018], ["W", "4e", 0, 0, 0.2017], ["Mn", "2a", 0, 0, 0]], "relaxed_in": "r²SCAN", "starting_structure": "a calculated one from the Alexandria database"}, "values": {"anisotropy_constant_MJ_per_m3": 1.09, "anisotropy_energy_meV_per_magnetic_atom": 0.53, "easy_axis": "c", "direction_is_clear_of_the_k_point_error": true, "anisotropy_field_T": 10, "magnetic_hardness_parameter": 4.28, "bound_on_the_energy_product_kJ_per_m3": 15, "spin_magnetisation_T": 0.27, "orbital_moments_μB": {"spins along c": {"Ti": -0.023, "W": 0.007}, "spins along a": {"Ti": -0.03, "W": -0.001}}}, "ground_state": {"method": "r²SCAN", "program": "dft", "energy_above_hull_meV_per_atom": 39, "magnetic_order": "ferromagnetic"}, "notes_on_the_results": {"notes": ["Spin–orbit coupling is added to the collinear state by second variation. In r²SCAN the spin moments within atomic spheres are Ti −0.48, W 0.05, Mn 3.04 μB. The magnetic atoms are taken to be those of Mn.", "The easy axis is c. Spins at right angles to it, along a, cost 0.53 meV per magnetic atom more, so K = 1.09 MJ/m³, to within about 0.09 from the k-points and how they are summed.", "In meV per magnetic atom, the energy along a less that along c is made of +0.49 from spin–orbit coupling in second variation with smearing, +0.08 from removing the smearing and −0.04 from the dipolar fields between the atoms (without a sample's shape). Half the change in each element's spin–orbit energy is Ti −0.01, W +0.42, Mn +0.03. That splits what two elements cause together equally between them, and would add up to the first part if second order were exact.", "Orbital moments are means over a site's atoms, projected on orthogonalised (Löwdin) atomic orbitals, in second variation, and positive where parallel to the atom's spin.", "The dipolar part is summed over the spin density of the run without spin–orbit coupling. It leaves out each atom's field on itself, taking an atom to be all the points that lie nearest to it.", "In its projected form, r²SCAN sees the spin density only along the direction that is being tested, so a tilt of the spins away from that direction has no exchange field.", "The finest k-mesh has 15,552 points. The directions' energies are summed on it by tetrahedra, which have no smearing but converge more slowly with the k-mesh. The density, the spin and orbital moments and the elements' shares have a Gaussian smearing of 0.1 eV. The PAW data and the cutoff, of 528 eV, are the defaults of the DFT code."]}, "run_times": {"this_property": ["r²SCAN single point (5 atoms, 576 k-points, spin-polarised): 14 s on 4 vCPUs (Intel Xeon).", "NumPy and SciPy, dipolar sum over the spin density: 2 s on 4 vCPUs (Intel Xeon).", "r²SCAN single point with force-theorem magnetic anisotropy, continued from the converged state, 2 runs (5 atoms, 576 k-points, spin-polarised): 87 s (4,608-point k-mesh for the non-self-consistent bands) and 2.8 min (15,552-point k-mesh for the non-self-consistent bands) on 4 vCPUs (Intel Xeon).", "Together these used 18 vCPU-minutes."]}}